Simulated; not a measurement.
{"formula": "Cu3VS4", "space_group": "P-43m", "property": "an insulator's quasiparticle gap, with spin–orbit coupling", "method": {"name": "G₀W₀ with spin–orbit coupling, starting from the crystal as relaxed in r²SCAN", "program": "dft", "run_in": "G₀W₀ with spin–orbit coupling", "as_run": ["G₀W₀ from r²SCAN, by the DFT code, on the structure that r²SCAN relaxed in the DFT code, with the screening's full dependence on frequency and without phonons. Each band edge is then moved as spin–orbit coupling moves it in r²SCAN."], "by_quantity": ["band gap, least direct gap: G₀W₀ from r²SCAN, plus r²SCAN's shift by spin–orbit coupling"], "in_general": "One step of many-body perturbation theory corrects the band edges, usually r²SCAN's. With elements beyond Ni, each then moves as spin–orbit coupling moves it in r²SCAN. Excitons and phonons are left out. On 23 heavy-atom crystals it missed measured gaps by 0.2 eV on average and 0.9 at worst, mostly too wide. Beyond those, CsF's was 0.8 too narrow. Those tests extrapolated the basis, where this calculation takes the DFT code's correction for it, and their errors needn't hold where compact d or f levels form a band edge. The DFT code calculates the quasiparticle levels, and r²SCAN's with and without the coupling. Our own scripts extrapolate the first in k-points, apply the DFT code's correction for the incomplete basis, interpolate them onto the crystal's denser bands, and add the coupling's effect.", "caveats": ["No parameter was fitted to measurement, but r²SCAN is G₀W₀'s usual start here because it came nearest to measured gaps in tests, which may have included this crystal."]}, "notes": ["G₀W₀ from r²SCAN, by the DFT code, on the structure that r²SCAN relaxed in the DFT code, with the screening's full dependence on frequency and without phonons. Each band edge is then moved as spin–orbit coupling moves it in r²SCAN."], "caution": "Some of these results are doubtful; see the notes after them.", "structure": {"cell": {"a": 5.377}, "sites": [["Cu", "3c", 0, 0.5, 0.5], ["V", "1b", 0.5, 0.5, 0.5], ["S", "4e", 0.2634, 0.2634, 0.2634]], "relaxed_in": "r²SCAN", "starting_structure": "a measured one from the Crystallography Open Database"}, "values": {"band_gap_by_G₀W₀_plus_r²SCAN's_shift_by_spin–orbit_coupling_in_eV": 1.95, "least_direct_gap_by_G₀W₀_plus_r²SCAN's_shift_by_spin–orbit_coupling_in_eV": 2.25, "excess_of_the_least_direct_gap_over_the_band_gap_by_G₀W₀_plus_r²SCAN's_shift_by_spin–orbit_coupling_in_eV": 0.3}, "notes_on_the_results": {"notes": ["Band gap in G₀W₀, with spin–orbit coupling: 1.95 eV, indirect, from R to X. The least direct gap is 2.25 eV, at a point near k = (0.5, 0.5, 0.2). Here k is in the reciprocal axes of the conventional cell. Without the coupling the band gap is 1.98 eV. The steps and the error that follow are of that gap.", "In r²SCAN, G₀W₀'s two edge states lie 1.19 eV apart. The quasiparticles' weights Z are 0.70 at the top and 0.69 at the bottom.", "Convergence: 54 k-points, with the screening and the empty bands cut off at 100 eV, give an unconverged 2.08 eV between the final edge states. Extrapolating the mesh, from 32 and 54 points, changes that by −0.01 eV. The DFT code's own correction for the incomplete basis, taken from two further runs on that finer mesh, one without it and one with it and with the program's own choice of bands and screening cutoff, changes those states' separation by −0.09 eV. An edge lies between the mesh's points, where the correction is interpolated. The numerical error is about ±0.25 eV, mostly from the basis. That error's share from the basis isn't measured for this crystal, but is taken as 40% of the correction, and at least 0.25 eV.", "The compact d levels of Cu and V converge very slowly with the basis in GW, so where they form a band edge, the gap rests on the DFT code's correction for that basis, and may be off by a few tenths of an eV. But its accuracy isn't established for V, where the error may be larger."], "on_the_method": {"caveats": ["The compact d levels of Cu and V converge very slowly with the basis in GW, so where they form a band edge, the gap rests on the DFT code's correction for that basis, and may be off by a few tenths of an eV. But its accuracy isn't established for V, where the error may be larger.", "An edge lies between the mesh's points, where the correction is interpolated. The numerical error is about ±0.25 eV, mostly from the basis. That error's share from the basis isn't measured for this crystal, but is taken as 40% of the correction, and at least 0.25 eV."], "uncertainty_of_the_calculation": {"band gap": "0.25 eV"}}}, "run_times": {"this_calculation": ["G₀W₀@r²SCAN quasiparticle energies with their ground state, 2 runs (8 atoms, 400 bands, 100 eV screening cutoff): 59 s (32 k-points) and 2.0 min (54 k-points) on 4 vCPUs (AMD EPYC).", "G₀W₀@r²SCAN quasiparticle energies without the basis correction, with their ground state (8 atoms, 54 k-points, 400 bands, 100 eV screening cutoff): 27 s on 4 vCPUs (Intel Xeon).", "G₀W₀@r²SCAN quasiparticle energies with the basis correction, with their ground state (8 atoms, 54 k-points, 264 bands, 100 eV screening cutoff): 29 s on 4 vCPUs (Intel Xeon).", "r²SCAN single point with band energies, 2 runs (8 atoms, 54 k-points): 5 s (bands at 8 k-points) and 6 s (bands at 1 k-point) on 4 vCPUs.", "r²SCAN+SOC single point with band energies (8 atoms, 54 k-points, with a search for the band edges over many further k-points): 26 s on 16 vCPUs (AMD EPYC).", "Together these used 23 vCPU-minutes."]}}